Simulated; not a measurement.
{"formula": "FeNiP", "space_group": "I-4m2", "property": "optical response and colour of a metal", "method": {"name": "r²SCAN", "program": "dft", "known_error": "In our tests on 21 metals, its reflectance near 633 nm missed the measured one by 4 percentage points in the median, but by 19 to 28 in copper, TiN and AuAl₂, and in an earlier test by 38 in VN."}, "notes": ["The spectrum is that of independent particles, without local fields or spin–orbit coupling. The free electrons' damping isn't calculated, but taken as 0.1 eV. The transitions between bands are smeared by 0.1 eV, and their lifetimes, which would smooth peaks and dips, are left out.", "A reflectance is a flat surface's at normal incidence, and the colour is that of its mirror reflection in daylight. They and ε are means over polarisations. The film is free-standing and has that mean ε, and the sunlight is AM1.5G. The sphere is far smaller than the wavelength, and a value for a range is a mean over photon energy.", "These are the figures of the magnetic order that is given, and can change much with that order. The plasma energy and colour can be far off if the moments are false.", "The lowest plasmon is taken as the first energy at which ε₁ rises through zero with an ε₂ under 2, or under 5 if that zero is sharp. The strongest peak of energy loss can lie far higher. Over 8 eV ε₁ often grazes zero, so the plasmon can be many eV wide, and another zero could have counted. Its energy hasn't been tested against measurement.", "The remaining notes are on the crystal's structure and ground state.", "r²SCAN puts the magnetic metals Cr, Fe and Co too low in energy beside many of their compounds, so one that has been made can seem unstable, most of all where that element is among its competing phases.", "r²SCAN can give a metal moments that are too large, or that the real one lacks, and can choose the wrong order."], "caution": "The crystal's structure or ground state is in some doubt; see the notes after the results.", "structure": {"cell": {"a": 3.658, "c": 5.421}, "sites": [["Fe", "2a", 0, 0, 0], ["Ni", "2b", 0, 0, 0.5], ["P", "2c", 0, 0.5, 0.25]], "relaxed_in": "r²SCAN", "starting_structure": "a calculated one from the Open Quantum Materials Database"}, "values": {"unscreened_plasma_energy_of_free_electrons_eV": 2.59, "least_unscreened_plasma_energy_over_polarisations_eV": 1.63, "polarisation_of_plasmon_and_onset": "across c", "lowest_plasmon_eV": 21.52, "interband_onset_eV": null, "reflectance_percent": {"450 nm": 50, "550 nm": 56, "633 nm": 56, "650 nm": 57}, "permittivity_at_633_nm": {"ε1": -0.95, "ε2": 21}, "interband_ε2": {"0.5 eV": 40, "0.75 eV": 55, "1 eV": 43, "1.25 eV": 32, "1.5 eV": 30, "2 eV": 21, "3 eV": 12, "5 eV": 7.1}, "plasmonic_quality_−ε1/ε2_at_633_nm": 0.04, "colour_CIELAB": {"L*": 79, "a*": -2, "b*": 5, "C*": 5}, "sunlight_absorbed_by_an_opaque_piece_percent": 42, "daylight_through_a_10_nm_film_percent": 22, "width_of_hyperbolic_range_eV": 0.0, "absorption_of_a_small_sphere_in_water_um2_per_um3": {"400 to 700 nm": 16, "700 to 1350 nm": 4.4}, "mean_interband_ε2_from_800_to_2500_nm": 41}, "ground_state": {"method": "r²SCAN", "program": "dft", "energy_above_hull_meV_per_atom": 50, "magnetic_order": "antiferromagnetic"}, "notes_on_the_results": {"notes": ["The free electrons' plasma energy is 2.59 eV (3.0 across c and 1.6 along c). The plasmon is given for light polarised across c, where the crystal conducts best. That polarisation's ε₁ first rises through zero at 0.38 eV, but with an ε₂ of 49 that is too damped to count as a plasmon. The lowest zero that is sharp, or has little loss, is the plasmon at 21.52 eV.", "Up to 8 eV, the mean ε₂ of the transitions between bands has local peaks of 55 at 0.8 eV and 7.9 at 6.3 eV. For light polarised across c, the ε₂ of the transitions between bands is already over 1 at 0.3 eV, the lowest energy that is looked at, so no onset is given. A clear window, in which it stays under 1 just above the plasmon, is looked for only where the plasmon lies under 5 eV.", "At 633 nm, by axis, ε is 0.16 + 22i across c and −3.2 + 21i along c. Depending on the polarisation, it reflects 55% across c and 57% along c, a contrast of 2 points.", "Between 0.5 and 5 eV, a small sphere of it in water absorbs with its most prominent peak at 4.16 eV, where its cross-section for each volume is 61 μm² per μm³ and ε is −0.57 + 5.7i for the polarisation that absorbs most. The sphere's plasmon needs ε₁ near −3.5 and a small ε₂.", "From 6.31 eV to 6.85 eV, ε₁ is negative for one polarisation and positive for another, and that is the widest of several such stretches. But to count as hyperbolic it has to be larger in size than ε₂ in both, and no such range is 0.05 eV wide. Within that stretch it comes nearest at 6.40 eV, where ε is 0.76 + 7.5i across c and −0.76 + 7.3i along c.", "The remaining notes are on the crystal's structure and ground state.", "The crystal's relaxation began in space group F-43m with 3 atoms in the primitive cell, and didn't keep that symmetry.", "The crystal lies 50 meV per atom above another structure of this formula, one built by analogy with a form of FeCoP, in space group Pnma.", "Another structure of this formula, one from the Materials Project in space group P-62m, lies 39 meV per atom below the crystal."]}, "run_times": {"this_property": ["r²SCAN single point with independent-particle optics (6 atoms, 1,210 k-points, 605-point k-mesh for the optics, 85 bands, k·p interpolation between the k-points, spin-polarised): 1.8 min on 4 vCPUs (AMD EPYC)."]}}